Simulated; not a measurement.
{"formula": "C8H6BrIN2O3", "space_group": "P-1", "property": "band gap", "method": {"name": "HSE06, without phonons or spin–orbit coupling, but for the values that name the coupling", "program": "dft", "known_error": ""}, "notes": ["The change that spin–orbit coupling makes to the gap is from HSE06 made self-consistent with it.", "Coordinates of k are in the reciprocal axes of the conventional cell."], "values": {"band_gap_eV": 2.82, "gap_type": "direct", "valence_top_at": "zone-boundary point k = (0.5, −0.5, 0)", "conduction_bottom_at": "zone-boundary point k = (0.5, −0.5, 0)", "least_direct_gap_eV": 2.82, "band_gap_with_spin_orbit_eV": 2.8, "least_direct_gap_with_spin_orbit_eV": 2.8}, "structure": {"cell": {"a": 4.756, "b": 7.396, "c": 15.383, "alpha": 96.68, "beta": 94.94, "gamma": 105.41}, "sites": [["C", "2i", 0.0368, 0.1148, 0.2154], ["C", "2i", 0.0481, 0.6461, 0.643], ["C", "2i", 0.069, 0.7519, 0.9574], ["C", "2i", 0.1063, 0.2233, 0.373], ["C", "2i", 0.1144, 0.7536, 0.8006], ["C", "2i", 0.147, 0.1035, 0.3006], ["C", "2i", 0.155, 0.633, 0.7284], ["C", "2i", 0.2298, 0.7384, 0.0436], ["H", "2i", 0.0658, 0.0169, 0.1614], ["H", "2i", 0.0747, 0.5484, 0.5882], ["H", "2i", 0.0715, 0.6923, 0.0892], ["H", "2i", 0.3722, 0.879, 0.0715], ["H", "2i", 0.4264, 0.7235, 0.8976], ["H", "2i", 0.3702, 0.6441, 0.0361], ["O", "2i", 0.1808, 0.2293, 0.0486], ["O", "2i", 0.3132, 0.8944, 0.3777], ["O", "2i", 0.4058, 0.9073, 0.2427], ["N", "2i", 0.2223, 0.7427, 0.8867], ["N", "2i", 0.3009, 0.9597, 0.3087], ["I", "2i", 0.3532, 0.4169, 0.7458], ["Br", "2i", 0.2751, 0.2353, 0.4893]], "relaxed_in": "r²SCAN+rVV10", "starting_structure": "a measured one from the Crystallography Open Database"}, "ground_state": {"method": "r²SCAN+rVV10", "program": "dft", "energy_above_hull_meV_per_atom": 420, "band_gap_eV": 2.03, "band_gap_with_spin_orbit_eV": 2.01, "magnetic_order": "none"}, "notes_on_the_results": {"notes": ["The remaining notes are on the crystal's structure and ground state.", "Its volume ends 6% smaller than in the measured structure from which it began. The calculation leaves out thermal and zero-point expansion."]}, "run_times": {"this_property": ["HSE06 single point with band energies (42 atoms, 24 k-points, bands at 4 k-points): 77 s on 32 vCPUs (Intel Xeon).", "HSE06 single point with band energies (42 atoms, 12 k-points, bands at 1 k-point): 15 s on 16 vCPUs (AMD EPYC).", "HSE06+SOC single point with band energies (42 atoms, 12 k-points, bands at 1 k-point): 2.2 min on 32 vCPUs (Intel Xeon).", "Together these used 1.9 vCPU-hours."]}}